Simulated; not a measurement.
{"formula": "Cs3Cu2MnBr8", "space_group": "P-3m1", "property": "relaxed structure and formation energy", "method": {"name": "r²SCAN+U+rVV10 (U = 1.7 eV on Mn)", "program": "dft", "known_error": "On oxides and halides with a U in our tests, it missed measured formation enthalpies by 0.03 eV per atom and volumes by 2% on average. Its competing phases and elements may have used any of our builds. Put on one zero, their energies agreed within 0.13 meV per atom in nine of ten, but about one magnetic run in fifty ended in another state."}, "notes": ["A learned potential took the relaxation's first steps, and DFT finished it. No distortion of lower symmetry was looked for, except any that an order of spins or orbitals brings, so the crystal may be unstable against one.", "The hull is built from a list of measured and predicted phases of these elements, in the same method. Most of those were relaxed by a learned potential and then loosely by DFT, which in a few left the potential's cell as it was.", "The energies of the metals with a U, and of O₂, F₂ and Cl₂, each have a shift that is fitted to measured formation enthalpies.", "The states at the Fermi level are averaged over about 0.1 eV.", "A label such as Cs1 counts that element's sites, in the structure's order.", "The formation energy is relative to bcc Cs, fcc Cu, Mn's fitted energy and solid Br₂.", "Our list of phases has no other structure of this formula, so none was compared.", "r²SCAN binds monovalent Cu in halides too weakly against divalent Cu and the metal, by 0.3 to 0.5 eV for each Cu atom in our tests against measurement. So it makes the real CuCl, CuBr and CuI unstable, and halides with less Cu too stable.", "r²SCAN+U+rVV10 can choose the wrong magnetic order, or give one to a crystal that really has none."], "caution": "Some of these results are doubtful; see the notes after them.", "structure": {"cell": {"a": 7.435, "c": 9.774}, "sites": [["Cs", "1a", 0, 0, 0], ["Cs", "2d", "1/3", "2/3", 0.3643], ["Cu", "2d", "1/3", "2/3", 0.7797], ["Mn", "1b", 0, 0, 0.5], ["Br", "2d", "1/3", "2/3", 1.0145], ["Br", "6i", 0.1628, 0.8372, 0.6677]], "relaxed_in": "r²SCAN+U+rVV10 (U = 1.7 eV on Mn)", "before_relaxation": {"source": "a calculated one from the Alexandria database", "space_group": "P-3m1", "cell": {"a": 7.607, "c": 10.009}, "sites": [["Cs", "1a", 0, 0, 0], ["Cs", "2d", "1/3", "2/3", 0.3492], ["Cu", "2d", "1/3", "2/3", 0.7629], ["Mn", "1b", 0, 0, 0.5], ["Br", "2d", "1/3", "2/3", 0.9948], ["Br", "6i", 0.1608, 0.8392, 0.6591]]}}, "values": {"formation_energy_eV_per_atom": -1.285, "energy_above_hull_meV_per_atom": 49, "band_gap_eV": 0.0, "states_at_fermi_level_per_eV_per_atom": 0.39, "unenhanced_sommerfeld_coefficient_mJ_per_K2_per_mol_of_atoms": 0.93, "density_g_per_cm3": 4.33, "volume_Å3_per_atom": 33.42, "magnetic_order": "ferrimagnetic", "kind_of_order_is_decided_in_this_method": false, "net_moment_μB_per_formula_unit": 4.0, "dimensions_of_bonding": 3, "is_polar": false, "nearest_neighbours_Å": {"Cu–Br": 2.3, "Mn–Br": 2.66, "Cs–Br": 3.42}, "neighbours": {"Cs1": "12 Br (6 at 3.87 and 6 at 4.29 Å)", "Cs2": "10 Br (1 at 3.42, 3 at 3.69 and 6 at 3.73 Å)", "Cu": "4 Br (1 at 2.30 and 3 at 2.45 Å) [CuBr₄ tetrahedron, angles 102 to 116°]", "Mn": "6 Br at 2.66 Å [MnBr₆ octahedron, angles 86 to 94°]", "Br1": "1 Cu at 2.30 Å and 4 Cs (1 at 3.42 and 3 at 4.29 Å)", "Br2": "1 Cu at 2.45 Å, 1 Mn at 2.66 Å (Cu–Br–Mn 168°) and 4 Cs (1 at 3.69, 2 at 3.73 and 1 at 3.87 Å)"}, "lowest_mixture_of_other_formulas": [{"formula": "CsMnBr3", "space_group": "P6_3/mmc", "share_of_atoms": 0.357, "formation_energy_eV_per_atom": -1.643, "structure_is_from": "the Materials Project"}, {"formula": "CsCuBr3", "space_group": "I4/mmm", "share_of_atoms": 0.238, "formation_energy_eV_per_atom": -1.117, "structure_is_by_analogy": true}, {"formula": "Cs3Cu2Br5", "space_group": "Pnma", "share_of_atoms": 0.238, "formation_energy_eV_per_atom": -1.389, "structure_is_from": "the Materials Project"}, {"formula": "CsCu2Br4", "space_group": "I4/m", "share_of_atoms": 0.167, "formation_energy_eV_per_atom": -0.904, "structure_is_from": "Alexandria"}], "energy_above_that_mixture_meV_per_atom": 49}, "notes_on_the_results": {"notes": ["Through its 4 Br, Cu shares corners with 3 Mn. Through its 6 Br, Mn shares corners with 6 Cu. That count leaves out Cs.", "The magnetic order is undecided, since the lowest states are too close to rank with confidence.", "The Mn ions lie on a symmetry axis and, by a rough count from the net moment, may have their d level partly filled. Uniform strains that split it led to no clearly lower state, but no run started from a Jahn–Teller distortion that alternates from ion to ion. So r²SCAN+U+rVV10 could have missed a gap that needs such a distortion, or an order of the orbitals or charges.", "Occupations of the d shells' natural orbitals, out of 1 for each spin, with U = 1.7 eV on Mn: Mn, majority 1.00 × 3, 0.97 × 2 and minority 0.11 × 2, 0.03 × 3.", "The electrons with a U may settle in several states, and this is the lowest that a search found in this cell.", "Its Fermi level lies about 0.1 eV below a gap of about 2.5 eV, with 1 hole between them for every 14 atoms.", "The crystal comes out as a metal with its U, which suits insulators: a U favours moments, and an order of charges or orbitals that would open a gap can be missed."]}, "run_times": {"relaxation_and_ground_state": ["The learned potential PET-OMat, first guess at the structure, which DFT may not use (14 atoms): 12 s on 4 vCPUs (Intel Xeon).", "r²SCAN+U+rVV10 single point, 8 runs (14 atoms, spin-polarised): from 14 s (18 k-points, light settings) to 34 s (48 k-points, light settings) on 4 vCPUs (Intel Xeon), summing to 2.8 min.", "r²SCAN+U+rVV10 single point, 12 runs (spin-polarised): from 7 s (28 atoms, 32 k-points, light settings) to 53 s (28 atoms, 144 k-points) on 16 vCPUs, summing to 4.2 min.", "r²SCAN+U+rVV10 search for the lowest filling of the orbitals, 2 runs (14 atoms, 9 k-points, spin-polarised, light settings): 36 to 38 s each on 4 vCPUs (Intel Xeon).", "r²SCAN+U+rVV10 relaxation (14 atoms, 100 k-points, spin-polarised, 5 steps): 16 s on 16 vCPUs (Intel Xeon).", "r²SCAN+U+rVV10 single point with band energies, 2 runs (14 atoms, 288 k-points, spin-polarised): 37 s (bands at 15 k-points) and 46 s (bands at 84 k-points) on 16 vCPUs (Intel Xeon).", "Together these used 1.8 vCPU-hours."]}}